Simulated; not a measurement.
{"formula": "LiScF4", "space_group": "I4_1/a", "property": "surface energy and band edges", "of": {"face": "(1 1 2)", "termination": "F, with F at 0.92 Å and F at 1.22 Å beneath it as cut"}, "method": {"name": "r²SCAN on a slab, with HSE06 for the band edges that are marked so", "program": "dft", "known_error": "In our tests on ten faces, ionisation energies were on average 0.4 eV off in HSE06 and 0.8 in r²SCAN, and up to 1.1 and 1.7 too low (MgO), and seven faces' affinities 0.3 and 0.4 eV off on average, and up to 0.9 and 1.2; the surface energy is untested."}, "notes": ["The band edges are the crystal's own, and leave out the face's states in the gap.", "The cut isn't flat, but goes round some atoms.", "The cut breaks 9.3 Li–F (1.86 Å) and 9.3 Sc–F (2.19 Å) bonds per nm², for the two new faces together.", "The slab is bare and stoichiometric. A learned potential (PET-OMat) chose its cut and starting positions, from which r²SCAN relaxed it, with its middle held. A reconstruction may have been missed.", "The remaining notes are on the crystal's structure and ground state.", "The measured crystal that matches it was made under high pressure, and may be only metastable at normal pressure.", "The gap of a halide in r²SCAN is typically 25 to 35% too narrow, by our tests."], "caution": "Some of these results are doubtful; see the notes after them.", "values": {"surface_energy_J_per_m2": 0.54, "ionisation_energy_eV": 9.61, "electron_affinity_eV": 2.61, "ionisation_energy_hse06_eV": 10.72, "electron_affinity_hse06_eV": 1.88, "gap_at_face_eV": 6.6, "filled_surface_states_above_valence_top_eV": 0.4, "tensile_surface_stress_averaged_over_directions_N_per_m": 1.7, "outer_atoms_move_out_from_slab_middle_A": {"F": -1.15}}, "structure": {"origin_choice": 2, "cell": {"a": 4.971, "c": 10.05}, "sites": [["Li", "4a", 0, 0.25, 0.125], ["Sc", "4b", 0, 0.25, 0.625], ["F", "16f", 0.1761, 0.0379, 0.7949]], "relaxed_in": "r²SCAN", "starting_structure": "a measured one from the Crystallography Open Database", "slab": {"atoms": 72, "thickness_A": 17.3, "surface_cell": {"a": 6.13, "b": 7.03, "gamma": 90.0}}}, "ground_state": {"method": "r²SCAN", "program": "dft", "energy_above_hull_meV_per_atom": 0, "magnetic_order": "none"}, "notes_on_the_results": {"notes": ["Relaxing forms new Li–F bonds of 1.96 Å in place of severed ones.", "It moves F atoms by up to 2.2 Å, so the values are of a face that has rearranged, and may no longer end as it was cut.", "The gap is wider than any in our tests, so the band edges may be off by more than in those.", "Another cut of this face gives 0.54 J/m²."]}, "run_times": {"this_property": ["The learned potential PET-OMat, first guess at the structure, which DFT may not use (12 atoms): 10 s on 4 vCPUs (Intel Xeon).", "The learned potential PET-OMat, screening and relaxations of candidate slabs, 3 runs (at most 128 atoms): from 71 s (1 face) to 5.8 min (12 faces) on 16 vCPUs (AMD EPYC), summing to 8.3 min.", "r²SCAN relaxation in a fixed cell, 10 runs (cell with vacuum): from 11 s (36 atoms, 16 k-points, 5 steps) to 41 s (48 atoms, 9 k-points, 9 steps) on 16 vCPUs (Intel Xeon), summing to 4.2 min.", "r²SCAN single point, 10 runs (cell with vacuum): from 9 s (36 atoms, 25 k-points) to 26 s (60 atoms, 20 k-points) on 16 vCPUs (Intel Xeon), summing to 3.1 min.", "r²SCAN single point, 8 runs: from 4 s (12 atoms, 5×5×5 k-mesh) to 24 s (48 atoms, 4 k-points, cell with vacuum) on 4 vCPUs (Intel Xeon), summing to 2.0 min.", "r²SCAN single point with band energies, 5 runs (cell with vacuum): from 28 s (60 atoms, 20 k-points, bands at 29 k-points) to 47 s (48 atoms, 25 k-points, bands at 38 k-points) on 16 vCPUs (Intel Xeon), summing to 3.4 min.", "r²SCAN single point with band energies, 2 runs (12 atoms, bands at 1 k-point): 5 s (75 k-points) and 6 s (4×4×4 k-mesh) on 4 vCPUs (Intel Xeon).", "HSE06 single point with band energies (12 atoms, 4×4×4 k-mesh, bands at 5 k-points): 13 s on 16 vCPUs (AMD EPYC).", "HSE06 single point, 5 runs (cell with vacuum): from 18 s (36 atoms, 6 k-points) to 38 s (48 atoms, 4 k-points) on 16 vCPUs (Intel Xeon), summing to 2.4 min.", "Together these used 5.9 vCPU-hours.", "These runs were for 5 cuts of its faces together."]}}